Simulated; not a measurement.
{"formula": "LaNi9Ge2", "space_group": "I4_1/amd", "property": "relaxed structure and formation energy", "method": {"name": "r²SCAN", "program": "dft", "known_error": "On alloys and other crystals with few anions or none in our tests, it missed measured formation enthalpies by 0.05 eV per atom and volumes by 1.5% on average. Its competing phases and elements may have used any of our builds. Put on one zero, their energies agreed within 0.13 meV per atom in nine of ten, but about one magnetic run in fifty ended in another state."}, "notes": ["A learned potential took the relaxation's first steps, and DFT finished it. No distortion of lower symmetry was looked for, except any that an order of spins or orbitals brings, so the crystal may be unstable against one.", "The hull is built from a list of measured and predicted phases of these elements, in the same method. Most of those were relaxed by a learned potential and then loosely by DFT, which in a few left the potential's cell as it was.", "In our tests the cohesive energies of 22 transition metals missed by 0.4 eV per atom on average, and a compound carries its elements' errors in proportion.", "The states at the Fermi level are averaged over about 0.1 eV.", "A label such as Ni1 counts that element's sites, in the structure's order.", "The formation energy is relative to double hcp La, ferromagnetic fcc Ni and diamond Ge.", "Our list of phases has no other structure of this formula, so none was compared."], "structure": {"origin_choice": 2, "cell": {"a": 9.899, "c": 6.258}, "sites": [["La", "4a", 0, 0.75, 0.125], ["Ni", "4b", 0, 0.25, 0.375], ["Ni", "32i", 0.1255, 0.0434, 0.1861], ["Ge", "8d", 0, 0, 0.5]], "relaxed_in": "r²SCAN", "before_relaxation": {"source": "a guess, made by putting other elements into another crystal's structure, and relaxing or resizing it with learned potentials", "space_group": "I4_1/amd", "origin_choice": 2, "cell": {"a": 9.884, "c": 6.249}, "sites": [["La", "4a", 0, 0.75, 0.125], ["Ni", "4b", 0, 0.25, 0.375], ["Ni", "32i", 0.1253, 0.0433, 0.1856], ["Ge", "8d", 0, 0, 0.5]]}}, "values": {"formation_energy_eV_per_atom": -0.291, "energy_above_hull_meV_per_atom": 8, "cohesive_energy_eV_per_atom": 4.76, "band_gap_eV": 0.0, "states_at_fermi_level_per_eV_per_atom": 0.58, "unenhanced_sommerfeld_coefficient_mJ_per_K2_per_mol_of_atoms": 1.36, "density_g_per_cm3": 8.8, "volume_Å3_per_atom": 12.78, "magnetic_order": "none", "dimensions_of_bonding": 3, "is_polar": false, "nearest_neighbours_Å": {"Ni–Ge": 2.36, "La–Ni": 3.08}, "neighbours": {"La": "18 Ni (8 at 3.08, 2 at 3.13 and 8 at 3.18 Å) and 4 Ge at 3.41 Å", "Ni1": "4 Ge at 2.60 Å, 8 Ni at 2.67 Å and 2 La at 3.13 Å", "Ni2": "2 Ge at 2.36 and 2.42 Å, 8 Ni at 2.42 to 2.67 Å and 2 La at 3.08 and 3.18 Å", "Ge": "10 Ni (4 at 2.36, 4 at 2.42 and 2 at 2.60 Å) and 2 La at 3.41 Å"}, "shortest_distances_of_other_pairs_Å": {"Ge–Ge": 3.83}, "lowest_mixture_of_other_formulas": [{"formula": "LaNi5Ge3", "space_group": "Cmcm", "share_of_atoms": 0.375, "formation_energy_eV_per_atom": -0.518, "structure_is_from": "Alexandria"}, {"formula": "Ni", "share_of_atoms": 0.375}, {"formula": "LaNi4Ge", "space_group": "Cmmm", "share_of_atoms": 0.25, "formation_energy_eV_per_atom": -0.419, "structure_is_by_analogy": true}], "energy_above_that_mixture_meV_per_atom": 8}, "notes_on_the_results": {"notes": ["The relaxed crystal is itself among the listed phases, one built by analogy with a form of LaNi₉Si₂.", "No lower state came from starting with parallel or opposed spins."]}, "run_times": {"relaxation_and_ground_state": ["The learned potential PET-OMat, first guess at the structure, which DFT may not use (24 atoms): 7 s on 4 vCPUs (AMD EPYC).", "r²SCAN single point, 2 runs (24 atoms): 33 s (108 k-points, light settings) and 42 s (32 k-points, spin-polarised) on 4 vCPUs (Intel Xeon).", "r²SCAN single point, 11 runs: from 17 s (24 atoms, 108 k-points, spin-polarised, light settings) to 49 s (48 atoms, 54 k-points, spin-polarised, light settings) on 16 vCPUs (Intel Xeon), summing to 5.0 min.", "r²SCAN relaxation (24 atoms, 160 k-points, 7 steps): 45 s on 16 vCPUs (Intel Xeon).", "r²SCAN single point with band energies (24 atoms, 160 k-points, bands at 84 k-points): 31 s on 16 vCPUs (Intel Xeon).", "Together these used 1.8 vCPU-hours."]}}